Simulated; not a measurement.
{"material": "amorphous SiO₂/largely crystalline HfO₂ with an oxide layer of Sr, at 3.6×10¹⁴ cations/cm²", "family": "thinner and thicker dipole layers between amorphous silica and largely crystalline hafnia", "design": {"dopant": "Sr", "codopant": null, "share": 50, "cations": 4}, "added_cations_1e14_per_cm2": {"Sr": 3.63}, "method": "Learned potentials made this structure. NEP89 quenched the two films, and PET-MAD relaxed them, and then, with every mass set to 25 u, melted the middle of the stack at 5000 K, held it at 3200 K for 4.5 ps, cooled it to 1400 K in 9 ps and then to 100 K, and relaxed it. r²SCAN at 500 eV (PAW, Γ point, dipole correction) then relaxed it for up to 12 steps, towards 0.12 eV/Å. Atoms tagged 0 stayed where the potentials put them, and those tagged 2 moved as one body. The undoped stacks' and crystalline oxides' values were calculated beforehand in the DFT code, with the same PAW files. A threshold shift is the vacuum step of a blank, which is the same stack with a layer of HfO₂, less this stack's. The blank's layer has as many cations as this one. What HSE06 adds to the blank is taken from a blank with eight. No cell was tested for whether bonds still join the silica to the hafnia.", "check_against_measurements": "At this dose the method failed its check. With La, Al and Y, mean shifts from the blank were 0.165 V off, where predicting no shift gives 0.166, though the three came out in the measured order. From the stack with no layer, which wasn't the check's zero, they were 0.05 V off. The measured values were interpolated or scaled from other doses, and the other elements and quantities are unchecked at this one. Measured with Sr alone, in other stacks: the most negative of five caps of unknown dose (Kirsch et al., Applied Physics Letters, 2008), whose shifts were 0.25 to 0.6 V in size (Sivasubramani et al., VLSI Symposium 2007).", "limits": "There is no silicon channel, gate metal or fixed charge, and the layer was put at the interface by hand. The potentials have no explicit long-range electrostatics. PET-MAD's energies favour large dipoles more than r²SCAN's do, so it probably exaggerates differences between layers. The slab's free faces can set its gap. The melt's height is fixed by an assumed volume for each oxide, which the added thickness mostly repeats.", "note": "This is one small glass. Its step scatters from glass to glass by 0.6 to 1.2 V, depending on the layer, so only the mean of many is a prediction. A state's shares are as the DFT code divides it among the atoms, and another division would give other shares.", "zero_of_the_shifts": "The blank only adds HfO₂ to HfO₂, which should shift nothing, yet its vacuum step lies 0.21 ± 0.05 V from that of the stack with no layer, for an unknown cause. So the zero of these shifts is unsure by about that much, and those from the blank were mostly more negative than the measured ones.", "threshold_shift_of_all_cells_V": {"mean": -0.639, "standard_error": 0.076, "cells": 128, "mean_from_the_stack_with_no_layer": -0.425}, "r2SCAN": {"vacuum_step_hafnia_less_silica_eV": -0.325, "slab_gap_eV": 4.446, "highest_filled_state_shares": {"Si": 0.0, "O": 0.95, "Hf": 0.05, "Sr": 0.0}, "lowest_empty_state_shares": {"Si": 0.13, "O": 0.61, "Hf": 0.2, "Sr": 0.06}, "threshold_shift_V": -0.364, "largest_force_left_eV_per_angstrom": 0.084, "dopants": {"Sr": {"effective_coordination_number": 5.58, "oxygen_bond_angstrom": 2.564, "share_of_its_oxygens_on_Si": 0.61, "share_of_its_oxygens_on_Hf": 0.61}}, "Si_O_Si_bridges": 44, "oxygens_on_one_Si": 8, "O_O_bonds": 0}, "structure_from_the_learned_potentials": {"cell_angstrom": [10.5, 10.5, 28.0], "elements": "Si O O O O O O O O O Si O Si O O Si Si Si O O O O Si O O O O O Si O O Si O O O Si Si O O O O O O O O Si O Si O O Si Si Si O Si Si Si Si O O Si O O Si O O O Si O O Si O O O Hf Hf Hf O O Hf Hf O O O O Hf O O O Hf O O Hf O O O Hf O O Hf Hf Hf O Hf O O O O Hf O Hf O O O Hf Hf O O O O Hf O Hf O Hf O O O O Hf O O O O O O O Hf O O O O Hf Hf O O O Sr Sr Sr O Sr", "tags": "10111111100010110000100100100100111111000100100010111111100011001100011121121111111122221112121212122121122122222111212221212212122211211121122211111111", "positions_angstrom": [[6.096, 4.413, 11.859], [1.604, 3.578, 8.711], [9.014, 1.548, 9.856], [0.511, 2.973, 10.983], [7.583, 5.118, 11.919], [8.026, 9.66, 9.926], [6.956, 10.368, 12.344], [5.254, 5.193, 10.76], [5.491, 9.079, 10.575], [5.848, 6.997, 9.074], [1.526, 3.075, 7.178], [8.261, 9.441, 5.447], [9.212, 1.655, 13.884], [1.726, 1.472, 7.113], [9.769, 6.544, 11.897], [0.184, 7.976, 11.833], [8.939, 3.014, 6.093], [4.393, 4.19, 7.12], [9.164, 0.213, 7.57], [5.529, 4.785, 6.062], [4.576, 0.968, 10.356], [5.599, 0.946, 6.276], [9.341, 0.075, 5.952], [10.048, 8.972, 12.842], [7.541, 5.536, 7.631], [2.897, 3.779, 6.514], [5.515, 4.572, 13.363], [0.413, 10.182, 5.69], [8.28, 0.438, 8.89], [1.628, 7.371, 12.279], [4.138, 5.215, 8.353], [7.196, 8.347, 6.079], [1.87, 5.086, 11.073], [7.414, 7.829, 11.846], [0.813, 0.492, 10.162], [10.27, 1.508, 10.89], [1.371, 9.567, 9.59], [1.121, 5.986, 19.017], [1.435, 9.415, 7.93], [3.192, 10.084, 6.042], [8.231, 4.339, 5.39], [9.936, 1.271, 12.451], [5.116, 2.912, 7.816], [6.744, 0.899, 8.605], [8.386, 6.581, 9.772], [7.1, 5.345, 6.072], [7.702, 2.66, 7.117], [7.386, 6.855, 8.575], [2.872, 9.471, 10.184], [7.171, 6.848, 5.391], [1.862, 3.614, 10.341], [4.661, 6.084, 9.583], [4.485, 2.048, 11.506], [7.857, 2.526, 13.554], [4.366, 9.98, 9.86], [8.249, 6.51, 11.365], [6.991, 9.311, 11.162], [1.708, 10.411, 6.674], [7.702, 8.119, 7.608], [9.097, 1.572, 5.301], [4.087, 5.16, 14.019], [3.71, 6.209, 12.826], [4.488, 10.1, 8.271], [6.295, 1.896, 7.414], [0.434, 8.419, 10.256], [3.186, 2.933, 10.993], [5.653, 8.899, 6.097], [4.717, 10.113, 6.662], [10.487, 3.394, 6.604], [5.909, 2.88, 11.427], [2.706, 6.41, 11.59], [3.459, 6.919, 10.253], [4.719, 5.98, 22.698], [6.25, 4.354, 17.151], [2.254, 4.24, 18.503], [6.157, 9.484, 21.172], [10.375, 2.665, 17.127], [1.298, 9.27, 19.016], [8.889, 2.386, 18.506], [7.811, 0.726, 18.709], [10.166, 6.072, 16.857], [6.572, 7.666, 16.894], [0.99, 2.712, 18.877], [6.785, 0.73, 17.06], [2.277, 5.982, 22.647], [0.907, 2.483, 21.167], [9.969, 9.482, 22.698], [5.043, 0.733, 20.881], [8.888, 6.048, 18.52], [6.412, 0.953, 13.987], [3.559, 3.253, 17.375], [10.292, 7.733, 20.884], [5.425, 9.609, 16.93], [5.044, 7.732, 20.885], [4.153, 0.619, 16.977], [10.293, 4.233, 20.882], [0.097, 9.397, 17.474], [2.277, 2.483, 22.64], [9.028, 9.618, 18.748], [8.823, 4.231, 22.275], [6.16, 2.482, 21.177], [5.293, 2.317, 17.234], [9.969, 5.982, 22.698], [7.809, 7.8, 18.513], [4.076, 8.119, 17.491], [5.043, 4.231, 20.884], [2.318, 0.73, 20.685], [1.03, 4.407, 16.82], [0.908, 5.983, 21.172], [2.277, 9.486, 22.645], [3.571, 4.23, 22.273], [7.528, 2.485, 22.654], [7.571, 4.228, 20.691], [10.248, 2.566, 14.791], [5.155, 6.218, 17.297], [7.726, 4.293, 18.545], [7.57, 0.738, 20.691], [8.956, 4.189, 16.883], [7.57, 7.732, 20.69], [4.718, 9.482, 22.696], [3.571, 0.731, 22.27], [6.373, 2.479, 19.036], [6.157, 5.981, 21.174], [0.286, 0.71, 16.755], [3.572, 7.731, 22.274], [7.528, 9.486, 22.645], [5.875, 9.794, 14.992], [2.321, 4.234, 20.686], [6.406, 9.454, 18.949], [8.822, 7.732, 22.274], [9.971, 2.481, 22.695], [10.292, 0.732, 20.88], [9.175, 8.024, 16.862], [4.605, 5.833, 15.394], [4.718, 2.48, 22.699], [9.564, 6.001, 14.998], [5.594, 2.367, 15.269], [2.42, 7.57, 18.563], [7.528, 5.983, 22.647], [1.184, 7.649, 16.944], [6.419, 6.081, 19.029], [2.32, 7.732, 20.69], [0.908, 9.482, 21.17], [8.823, 0.732, 22.275], [8.475, 0.422, 14.641], [3.624, 5.828, 18.514], [4.452, 1.424, 12.995], [0.505, 4.695, 13.519], [8.356, 8.526, 14.437], [7.436, 4.388, 14.972], [2.87, 4.133, 14.149], [3.015, 1.902, 15.013]]}, "structure_after_r2SCAN": {"cell_angstrom": [10.5, 10.5, 28.0], "elements": "Si O O O O O O O O O Si O Si O O Si Si Si O O O O Si O O O O O Si O O Si O O O Si Si O O O O O O O O Si O Si O O Si Si Si O Si Si Si Si O O Si O O Si O O O Si O O Si O O O Hf Hf Hf O O Hf Hf O O O O Hf O O O Hf O O Hf O O O Hf O O Hf Hf Hf O Hf O O O O Hf O Hf O O O Hf Hf O O O O Hf O Hf O Hf O O O O Hf O O O O O O O Hf O O O O Hf Hf O O O Sr Sr Sr O Sr", "tags": "10111111100010110000100100100100111111000100100010111111100011001100011121121111111122221112121212122121122122222111212221212212122211211121122211111111", "positions_angstrom": [[6.105, 4.417, 11.796], [1.604, 3.578, 8.711], [9.011, 1.574, 9.817], [0.503, 2.994, 10.968], [7.586, 5.14, 11.867], [8.038, 9.652, 9.902], [6.978, 10.43, 12.274], [5.236, 5.2, 10.728], [5.481, 9.108, 10.568], [5.848, 6.997, 9.074], [1.526, 3.075, 7.178], [8.261, 9.441, 5.447], [9.198, 1.722, 13.777], [1.726, 1.472, 7.113], [9.771, 6.581, 11.87], [0.172, 8.014, 11.823], [8.939, 3.014, 6.093], [4.393, 4.19, 7.12], [9.164, 0.213, 7.57], [5.529, 4.785, 6.062], [4.531, 1.008, 10.293], [5.599, 0.946, 6.276], [9.341, 0.075, 5.952], [10.045, 9.006, 12.834], [7.541, 5.536, 7.631], [2.897, 3.779, 6.514], [5.518, 4.601, 13.286], [0.413, 10.182, 5.69], [8.28, 0.438, 8.89], [1.624, 7.412, 12.247], [4.138, 5.215, 8.353], [7.196, 8.347, 6.079], [1.834, 5.132, 11.027], [7.408, 7.855, 11.813], [0.82, 0.529, 10.105], [10.271, 1.529, 10.843], [1.365, 9.585, 9.581], [1.093, 6.14, 18.768], [1.435, 9.415, 7.93], [3.192, 10.084, 6.042], [8.231, 4.339, 5.39], [9.925, 1.245, 12.382], [5.116, 2.912, 7.816], [6.744, 0.899, 8.605], [8.405, 6.602, 9.754], [7.1, 5.345, 6.072], [7.702, 2.66, 7.117], [7.386, 6.855, 8.575], [2.858, 9.487, 10.194], [7.171, 6.848, 5.391], [1.844, 3.647, 10.332], [4.646, 6.102, 9.568], [4.468, 2.081, 11.45], [7.855, 2.591, 13.409], [4.349, 9.998, 9.857], [8.255, 6.54, 11.344], [6.989, 9.34, 11.133], [1.708, 10.411, 6.674], [7.702, 8.119, 7.608], [9.097, 1.572, 5.301], [4.091, 5.188, 13.918], [3.711, 6.239, 12.732], [4.488, 10.1, 8.271], [6.295, 1.896, 7.414], [0.414, 8.453, 10.243], [3.18, 2.988, 10.97], [5.653, 8.899, 6.097], [4.717, 10.113, 6.662], [10.487, 3.394, 6.604], [5.907, 2.886, 11.357], [2.684, 6.453, 11.529], [3.43, 6.949, 10.184], [4.714, 6.131, 22.474], [6.266, 4.492, 16.944], [2.253, 4.397, 18.284], [6.152, 9.634, 20.947], [10.404, 2.79, 16.944], [1.275, 9.413, 18.785], [8.901, 2.496, 18.281], [7.797, 0.87, 18.49], [10.173, 6.216, 16.703], [6.581, 7.799, 16.688], [0.997, 2.866, 18.672], [6.756, 0.876, 16.846], [2.272, 6.133, 22.422], [0.902, 2.633, 20.942], [9.964, 9.632, 22.474], [5.038, 0.884, 20.656], [8.878, 6.193, 18.338], [6.397, 1.047, 13.902], [3.543, 3.378, 17.184], [10.286, 7.883, 20.659], [5.404, 9.741, 16.771], [5.039, 7.882, 20.66], [4.134, 0.75, 16.794], [10.288, 4.384, 20.658], [0.122, 9.556, 17.224], [2.272, 2.633, 22.415], [9.032, 9.794, 18.478], [8.818, 4.381, 22.051], [6.155, 2.632, 20.952], [5.278, 2.467, 17.035], [9.964, 6.132, 22.473], [7.823, 7.949, 18.304], [4.074, 8.256, 17.315], [5.038, 4.381, 20.659], [2.314, 0.88, 20.46], [1.046, 4.542, 16.585], [0.903, 6.134, 20.948], [2.272, 9.636, 22.42], [3.566, 4.38, 22.048], [7.523, 2.635, 22.43], [7.566, 4.378, 20.467], [10.224, 2.683, 14.637], [5.158, 6.358, 17.123], [7.731, 4.425, 18.341], [7.566, 0.888, 20.467], [8.989, 4.334, 16.717], [7.565, 7.882, 20.466], [4.713, 9.632, 22.471], [3.566, 0.881, 22.045], [6.377, 2.629, 18.819], [6.152, 6.131, 20.949], [0.439, 0.866, 16.52], [3.567, 7.881, 22.049], [7.522, 9.636, 22.42], [5.871, 9.866, 14.839], [2.316, 4.384, 20.461], [6.405, 9.598, 18.731], [8.817, 7.882, 22.05], [9.966, 2.631, 22.471], [10.286, 0.882, 20.656], [9.191, 8.142, 16.678], [4.578, 5.937, 15.254], [4.713, 2.63, 22.474], [9.54, 6.129, 14.846], [5.574, 2.506, 15.088], [2.406, 7.717, 18.348], [7.523, 6.134, 22.422], [1.202, 7.807, 16.706], [6.417, 6.223, 18.817], [2.315, 7.882, 20.465], [0.903, 9.633, 20.946], [8.818, 0.882, 22.05], [8.472, 0.517, 14.58], [3.61, 5.975, 18.313], [4.428, 1.438, 12.921], [0.564, 4.793, 13.5], [8.251, 8.594, 14.357], [7.502, 4.514, 14.801], [2.891, 4.147, 14.044], [2.921, 1.896, 14.913]]}, "run_times": ["melt and quench of 2 cells with the learned potential PET-MAD, 64 runs (152 atoms): 2,214 to 6,472 s each on 4 vCPUs (AMD EPYC, Intel Xeon).", "r²SCAN relaxation, 128 runs (152 atoms): 79 to 532 s each on 16 vCPUs (AMD EPYC, Intel Xeon).", "HSE06 single point, 4 runs (152 atoms): 392 to 471 s each on 16 vCPUs (AMD EPYC)."]}